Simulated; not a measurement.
{"formula": "KRh2O4", "space_group": "Pm", "property": "electric field gradients and quadrupole couplings", "method": {"name": "r²SCAN", "program": "dft", "known_error": "In our tests on 74 crystals, none a known magnet or with a U, 83 quadrupole couplings lay typically 10% from the measured ones, but small ones can be far off, and in four salts with nearly degenerate d orbitals Fe's Mössbauer splittings were mostly 1.6 to 3 times too large."}, "notes": ["The gradients are for atoms at rest. Vzz is the tensor's principal value of largest size. A coupling is the size of eQVzz/h, for the isotope's tabulated quadrupole moment Q (Stone, IAEA, INDC(NDS)-0833, 2021). A site's number counts its element's sites in the structure's order.", "The gradients are those of the magnetic state, whose order, uneven filling of the orbitals or slight distortion can give a site a gradient or an asymmetry that the structure's symmetry forbids. Where it makes a site's atoms differ, the largest is given. An NQR line leaves out the hyperfine field of that order, which would split it.", "The remaining notes are on the crystal's structure and ground state.", "Without a U, r²SCAN can turn an insulating oxide or halide with moments into a metal.", "r²SCAN can give a metal moments that are too large, or that the real one lacks, and can choose the wrong order."], "caution": "The crystal's structure or ground state is in some doubt; see the notes after the results.", "values": {"sites": {"K": {"Vzz_1e21_V_per_m2": -3.96, "asymmetry": 0.67, "Vzz_axis": "at 42° to its shortest bond (to O)", "isotope": "39K", "quadrupole_coupling_size_MHz": 5.77, "highest_NQR_line_MHz": 3.09}, "Rh1": {"Vzz_1e21_V_per_m2": 7.71, "asymmetry": 0.16}, "Rh2": {"Vzz_1e21_V_per_m2": 7.03, "asymmetry": 0.19}, "O1": {"Vzz_1e21_V_per_m2": -2.71, "asymmetry": 0.35, "isotope": "17O", "quadrupole_coupling_size_MHz": 1.68, "highest_NQR_line_MHz": 0.492}, "O2": {"Vzz_1e21_V_per_m2": -3.06, "asymmetry": 0.02, "isotope": "17O", "quadrupole_coupling_size_MHz": 1.9, "highest_NQR_line_MHz": 0.569}, "O3": {"Vzz_1e21_V_per_m2": -3.36, "asymmetry": 0.07, "isotope": "17O", "quadrupole_coupling_size_MHz": 2.08, "highest_NQR_line_MHz": 0.623}, "O4": {"Vzz_1e21_V_per_m2": -3.14, "asymmetry": 0.17, "isotope": "17O", "quadrupole_coupling_size_MHz": 1.94, "highest_NQR_line_MHz": 0.58}}}, "structure": {"cell": {"a": 5.275, "b": 3.105, "c": 6.41, "beta": 106.73}, "sites": [["K", "1a", 0, 0, 0], ["Rh", "1a", 0.1655, 0, 0.514], ["Rh", "1b", 0.6641, 0.5, 0.5038], ["O", "1a", 0.5553, 0, 0.6604], ["O", "1a", 0.7787, 0, 0.3509], ["O", "1b", 0.0552, 0.5, 0.6732], ["O", "1b", 0.2692, 0.5, 0.3501]], "relaxed_in": "r²SCAN", "starting_structure": "a calculated one, made by putting other elements into a structure from the Materials Project or the Crystallography Open Database and relaxing it with the learned potential PET-OMat"}, "ground_state": {"method": "r²SCAN", "program": "dft", "energy_above_hull_meV_per_atom": 30, "magnetic_order": "ferrimagnetic", "kind_of_order_is_decided_in_this_method": false}, "notes_on_the_results": {"notes": ["At Rh1, Rh2, O1, O2, O3 and O4, a coarser mesh of k-points may change the gradient by up to a quarter, or by 0.04 × 10²¹ V/m² where it is small.", "The remaining notes are on the crystal's structure and ground state.", "Another structure of this formula, one built by analogy with a form of NaFe₂O₄, in space group Pmmn, lies 29 meV per atom below the crystal.", "The magnetic order is undecided, since the lowest states are too close to rank with confidence."]}, "run_times": {"this_property": ["r²SCAN single point with electric field gradients, 2 runs (7 atoms, spin-polarised): 3.1 min (1,764 k-points) and 5.4 min (3,888 k-points) on 16 vCPUs (Intel Xeon)."]}}